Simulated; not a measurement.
{"series": "Responses to fields and strains: GaN with 2 Be on cation sites and 2 X on cation sites, in a cell of 48 formula units, stress-free", "what_changes": "the element X", "about": "These values are gathered from the members' own records, and the series may have further members that aren't given here. A pair of members is compared in the methods that have both. The methods disagree on it if two put it in opposite orders, each by more than any stated margin, and it's otherwise too close to tell if one is within that margin. Signs are counted likewise. A percentage is null where the mean size is within the margin. Agreement between methods doesn't show that they're right.", "quantities": [{"quantity": "the wurtzite phase's static permittivity along c", "methods_and_checks": ["DFT, for one domain at 0 K, from structures that the learned potential PET-MAD proposed. Each functional has its own relaxations. Against measurements, the static permittivity of stress-free cells in r²SCAN+rVV10 had errors of +0 to +1% (2 values) in GaN."], "members": [{"member": "Ti", "r²SCAN+rVV10": 11.16, "r²SCAN": 11.26, "PBEsol": 11.84, "LDA": 11.36, "HSE06": 10.93}, {"member": "Zr", "r²SCAN+rVV10": 11.17, "r²SCAN": 11.26, "PBEsol": 11.82, "LDA": 11.35, "HSE06": 10.93}, {"member": "Hf", "r²SCAN+rVV10": 10.95, "r²SCAN": 11.04, "PBEsol": 11.6, "LDA": 11.13, "HSE06": 10.72}, {"member": "Si", "r²SCAN+rVV10": 10.6, "r²SCAN": 10.7, "PBEsol": 11.23, "LDA": 10.75, "HSE06": 10.38}, {"member": "Ge", "r²SCAN+rVV10": 10.63, "r²SCAN": 10.72, "PBEsol": 11.27, "LDA": 10.79, "HSE06": 10.38}, {"member": "Sn", "r²SCAN+rVV10": 10.82, "r²SCAN": 10.91, "PBEsol": 11.49, "LDA": 11.0, "HSE06": 10.53}], "agreement": {"margin": 0.05, "all methods": {"on_each_member's_sign": {"agree": 6, "disagree": 0}, "on_each_pair's_order": {"agree": 13, "disagree": 0, "too_close_to_tell": 2}}, "r²SCAN against r²SCAN+rVV10": {"on_each_member's_sign": {"agree": 6, "disagree": 0}, "on_each_pair's_order": {"agree": 13, "disagree": 0, "too_close_to_tell": 2}, "mean_difference": 0.0933, "mean_absolute_difference_as_percent_of_the_mean_size": 0.9, "mean_absolute_difference_in_changes_between_members_as_percent_of_their_mean_size": 1.8}, "PBEsol against r²SCAN+rVV10": {"on_each_member's_sign": {"agree": 6, "disagree": 0}, "on_each_pair's_order": {"agree": 13, "disagree": 0, "too_close_to_tell": 2}, "mean_difference": 0.653, "mean_absolute_difference_as_percent_of_the_mean_size": 6.0, "mean_absolute_difference_in_changes_between_members_as_percent_of_their_mean_size": 7.4}, "LDA against r²SCAN+rVV10": {"on_each_member's_sign": {"agree": 6, "disagree": 0}, "on_each_pair's_order": {"agree": 13, "disagree": 0, "too_close_to_tell": 2}, "mean_difference": 0.175, "mean_absolute_difference_as_percent_of_the_mean_size": 1.6, "mean_absolute_difference_in_changes_between_members_as_percent_of_their_mean_size": 6.8}, "HSE06 against r²SCAN+rVV10": {"on_each_member's_sign": {"agree": 6, "disagree": 0}, "on_each_pair's_order": {"agree": 13, "disagree": 0, "too_close_to_tell": 2}, "mean_difference": -0.243, "mean_absolute_difference_as_percent_of_the_mean_size": 2.2, "mean_absolute_difference_in_changes_between_members_as_percent_of_their_mean_size": 9.2}}}, {"quantity": "the wurtzite phase's e33, in C/m²", "methods_and_checks": ["DFT, for one domain at 0 K, from structures that the learned potential PET-MAD proposed. Each functional has its own relaxations. This quantity wasn't checked against measurements in GaN."], "members": [{"member": "Ti", "r²SCAN+rVV10": 0.77, "r²SCAN": 0.7, "PBEsol": 0.74, "LDA": 0.8, "HSE06": 0.74}, {"member": "Zr", "r²SCAN+rVV10": 0.87, "r²SCAN": 0.8, "PBEsol": 0.83, "LDA": 0.9, "HSE06": 0.85}, {"member": "Hf", "r²SCAN+rVV10": 0.84, "r²SCAN": 0.77, "PBEsol": 0.8, "LDA": 0.87, "HSE06": 0.83}, {"member": "Si", "r²SCAN+rVV10": 0.75, "r²SCAN": 0.68, "PBEsol": 0.72, "LDA": 0.78, "HSE06": 0.73}, {"member": "Ge", "r²SCAN+rVV10": 0.74, "r²SCAN": 0.68, "PBEsol": 0.71, "LDA": 0.77, "HSE06": 0.73}, {"member": "Sn", "r²SCAN+rVV10": 0.8, "r²SCAN": 0.73, "PBEsol": 0.76, "LDA": 0.82, "HSE06": 0.77}], "agreement": {"margin": 0.015, "all methods": {"on_each_member's_sign": {"agree": 6, "disagree": 0}, "on_each_pair's_order": {"agree": 12, "disagree": 0, "too_close_to_tell": 3}}, "r²SCAN against r²SCAN+rVV10": {"on_each_member's_sign": {"agree": 6, "disagree": 0}, "on_each_pair's_order": {"agree": 14, "disagree": 0, "too_close_to_tell": 1}, "mean_difference": -0.0683, "mean_absolute_difference_as_percent_of_the_mean_size": 8.6, "mean_absolute_difference_in_changes_between_members_as_percent_of_their_mean_size": 5.3}, "PBEsol against r²SCAN+rVV10": {"on_each_member's_sign": {"agree": 6, "disagree": 0}, "on_each_pair's_order": {"agree": 14, "disagree": 0, "too_close_to_tell": 1}, "mean_difference": -0.035, "mean_absolute_difference_as_percent_of_the_mean_size": 4.4, "mean_absolute_difference_in_changes_between_members_as_percent_of_their_mean_size": 9.5}, "LDA against r²SCAN+rVV10": {"on_each_member's_sign": {"agree": 6, "disagree": 0}, "on_each_pair's_order": {"agree": 14, "disagree": 0, "too_close_to_tell": 1}, "mean_difference": 0.0283, "mean_absolute_difference_as_percent_of_the_mean_size": 3.6, "mean_absolute_difference_in_changes_between_members_as_percent_of_their_mean_size": 5.3}, "HSE06 against r²SCAN+rVV10": {"on_each_member's_sign": {"agree": 6, "disagree": 0}, "on_each_pair's_order": {"agree": 12, "disagree": 0, "too_close_to_tell": 3}, "mean_difference": -0.02, "mean_absolute_difference_as_percent_of_the_mean_size": 2.5, "mean_absolute_difference_in_changes_between_members_as_percent_of_their_mean_size": 16.8}}}, {"quantity": "the wurtzite phase's d33 with its plane clamped, in pm/V", "methods_and_checks": ["DFT, for one domain at 0 K, from structures that the learned potential PET-MAD proposed. Each functional has its own relaxations. This quantity wasn't checked against measurements in GaN."], "members": [{"member": "Ti", "r²SCAN+rVV10": 1.98, "r²SCAN": 1.83, "PBEsol": 2.01, "LDA": 2.05, "HSE06": 1.92}, {"member": "Zr", "r²SCAN+rVV10": 2.3, "r²SCAN": 2.14, "PBEsol": 2.33, "LDA": 2.37, "HSE06": 2.26}, {"member": "Hf", "r²SCAN+rVV10": 2.21, "r²SCAN": 2.06, "PBEsol": 2.23, "LDA": 2.26, "HSE06": 2.19}, {"member": "Si", "r²SCAN+rVV10": 1.84, "r²SCAN": 1.7, "PBEsol": 1.86, "LDA": 1.89, "HSE06": 1.8}, {"member": "Ge", "r²SCAN+rVV10": 1.84, "r²SCAN": 1.7, "PBEsol": 1.85, "LDA": 1.89, "HSE06": 1.81}, {"member": "Sn", "r²SCAN+rVV10": 2.02, "r²SCAN": 1.87, "PBEsol": 2.03, "LDA": 2.06, "HSE06": 1.97}], "agreement": {"margin": 0.05, "all methods": {"on_each_member's_sign": {"agree": 6, "disagree": 0}, "on_each_pair's_order": {"agree": 13, "disagree": 0, "too_close_to_tell": 2}}, "r²SCAN against r²SCAN+rVV10": {"on_each_member's_sign": {"agree": 6, "disagree": 0}, "on_each_pair's_order": {"agree": 13, "disagree": 0, "too_close_to_tell": 2}, "mean_difference": -0.148, "mean_absolute_difference_as_percent_of_the_mean_size": 7.3, "mean_absolute_difference_in_changes_between_members_as_percent_of_their_mean_size": 3.8}, "PBEsol against r²SCAN+rVV10": {"on_each_member's_sign": {"agree": 6, "disagree": 0}, "on_each_pair's_order": {"agree": 13, "disagree": 0, "too_close_to_tell": 2}, "mean_difference": 0.02, "mean_absolute_difference_as_percent_of_the_mean_size": 1.0, "mean_absolute_difference_in_changes_between_members_as_percent_of_their_mean_size": 4.6}, "LDA against r²SCAN+rVV10": {"on_each_member's_sign": {"agree": 6, "disagree": 0}, "on_each_pair's_order": {"agree": 13, "disagree": 0, "too_close_to_tell": 2}, "mean_difference": 0.055, "mean_absolute_difference_as_percent_of_the_mean_size": 2.7, "mean_absolute_difference_in_changes_between_members_as_percent_of_their_mean_size": 6.1}, "HSE06 against r²SCAN+rVV10": {"on_each_member's_sign": {"agree": 6, "disagree": 0}, "on_each_pair's_order": {"agree": 13, "disagree": 0, "too_close_to_tell": 2}, "mean_difference": -0.04, "mean_absolute_difference_as_percent_of_the_mean_size": 2.0, "mean_absolute_difference_in_changes_between_members_as_percent_of_their_mean_size": 7.5}}}, {"quantity": "the wurtzite phase's thickness coupling kt², in %", "methods_and_checks": ["DFT, for one domain at 0 K, from structures that the learned potential PET-MAD proposed. Each functional has its own relaxations. This quantity wasn't checked against measurements in GaN."], "members": [{"member": "Ti", "r²SCAN+rVV10": 1.5, "r²SCAN": 1.3, "PBEsol": 1.4, "LDA": 1.6, "HSE06": 1.5}, {"member": "Zr", "r²SCAN+rVV10": 2.0, "r²SCAN": 1.7, "PBEsol": 1.8, "LDA": 2.1, "HSE06": 1.9}, {"member": "Hf", "r²SCAN+rVV10": 1.9, "r²SCAN": 1.6, "PBEsol": 1.7, "LDA": 1.9, "HSE06": 1.9}, {"member": "Si", "r²SCAN+rVV10": 1.4, "r²SCAN": 1.2, "PBEsol": 1.3, "LDA": 1.5, "HSE06": 1.4}, {"member": "Ge", "r²SCAN+rVV10": 1.4, "r²SCAN": 1.2, "PBEsol": 1.3, "LDA": 1.5, "HSE06": 1.4}, {"member": "Sn", "r²SCAN+rVV10": 1.6, "r²SCAN": 1.4, "PBEsol": 1.5, "LDA": 1.7, "HSE06": 1.6}], "agreement": {"margin": 0.15, "all methods": {"on_each_member's_sign": {"agree": 6, "disagree": 0}, "on_each_pair's_order": {"agree": 10, "disagree": 0, "too_close_to_tell": 5}}, "r²SCAN against r²SCAN+rVV10": {"on_each_member's_sign": {"agree": 6, "disagree": 0}, "on_each_pair's_order": {"agree": 10, "disagree": 0, "too_close_to_tell": 5}, "mean_difference": -0.233, "mean_absolute_difference_as_percent_of_the_mean_size": 14.3, "mean_absolute_difference_in_changes_between_members_as_percent_of_their_mean_size": 17.4}, "PBEsol against r²SCAN+rVV10": {"on_each_member's_sign": {"agree": 6, "disagree": 0}, "on_each_pair's_order": {"agree": 10, "disagree": 0, "too_close_to_tell": 5}, "mean_difference": -0.133, "mean_absolute_difference_as_percent_of_the_mean_size": 8.2, "mean_absolute_difference_in_changes_between_members_as_percent_of_their_mean_size": 17.4}, "LDA against r²SCAN+rVV10": {"on_each_member's_sign": {"agree": 6, "disagree": 0}, "on_each_pair's_order": {"agree": 10, "disagree": 0, "too_close_to_tell": 5}, "mean_difference": 0.0833, "mean_absolute_difference_as_percent_of_the_mean_size": 5.1, "mean_absolute_difference_in_changes_between_members_as_percent_of_their_mean_size": 10.9}, "HSE06 against r²SCAN+rVV10": {"on_each_member's_sign": {"agree": 6, "disagree": 0}, "on_each_pair's_order": {"agree": 10, "disagree": 0, "too_close_to_tell": 5}, "mean_difference": -0.0167, "mean_absolute_difference_as_percent_of_the_mean_size": 1.0, "mean_absolute_difference_in_changes_between_members_as_percent_of_their_mean_size": 10.9}}}, {"quantity": "the wurtzite phase's C33, in GPa", "methods_and_checks": ["DFT, for one domain at 0 K, from structures that the learned potential PET-MAD proposed. Each functional has its own relaxations. Against measurements, the stiffness of stress-free cells in r²SCAN+rVV10 had errors of −2 to +5% (5 values) in GaN."], "members": [{"member": "Ti", "r²SCAN+rVV10": 389.0, "r²SCAN": 384.0, "PBEsol": 368.0, "LDA": 393.0, "HSE06": 387.0}, {"member": "Zr", "r²SCAN+rVV10": 377.0, "r²SCAN": 373.0, "PBEsol": 357.0, "LDA": 381.0, "HSE06": 375.0}, {"member": "Hf", "r²SCAN+rVV10": 380.0, "r²SCAN": 376.0, "PBEsol": 359.0, "LDA": 384.0, "HSE06": 377.0}, {"member": "Si", "r²SCAN+rVV10": 408.0, "r²SCAN": 403.0, "PBEsol": 386.0, "LDA": 413.0, "HSE06": 405.0}, {"member": "Ge", "r²SCAN+rVV10": 404.0, "r²SCAN": 399.0, "PBEsol": 382.0, "LDA": 409.0, "HSE06": 402.0}, {"member": "Sn", "r²SCAN+rVV10": 395.0, "r²SCAN": 390.0, "PBEsol": 374.0, "LDA": 400.0, "HSE06": 393.0}], "agreement": {"margin": 1.5, "all methods": {"on_each_member's_sign": {"agree": 6, "disagree": 0}, "on_each_pair's_order": {"agree": 15, "disagree": 0}}, "r²SCAN against r²SCAN+rVV10": {"on_each_member's_sign": {"agree": 6, "disagree": 0}, "on_each_pair's_order": {"agree": 15, "disagree": 0}, "mean_difference": -4.67, "mean_absolute_difference_as_percent_of_the_mean_size": 1.2, "mean_absolute_difference_in_changes_between_members_as_percent_of_their_mean_size": 3.4}, "PBEsol against r²SCAN+rVV10": {"on_each_member's_sign": {"agree": 6, "disagree": 0}, "on_each_pair's_order": {"agree": 15, "disagree": 0}, "mean_difference": -21.2, "mean_absolute_difference_as_percent_of_the_mean_size": 5.4, "mean_absolute_difference_in_changes_between_members_as_percent_of_their_mean_size": 5.6}, "LDA against r²SCAN+rVV10": {"on_each_member's_sign": {"agree": 6, "disagree": 0}, "on_each_pair's_order": {"agree": 15, "disagree": 0}, "mean_difference": 4.5, "mean_absolute_difference_as_percent_of_the_mean_size": 1.1, "mean_absolute_difference_in_changes_between_members_as_percent_of_their_mean_size": 3.9}, "HSE06 against r²SCAN+rVV10": {"on_each_member's_sign": {"agree": 6, "disagree": 0}, "on_each_pair's_order": {"agree": 15, "disagree": 0}, "mean_difference": -2.33, "mean_absolute_difference_as_percent_of_the_mean_size": 0.6, "mean_absolute_difference_in_changes_between_members_as_percent_of_their_mean_size": 3.4}}}]}